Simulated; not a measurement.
{"formula": "VNiPd", "space_group": "Pmmm", "property": "orbital make-up of the electronic states", "method": {"name": "r²SCAN, with Löwdin's projections of the states", "program": "our DFT code", "known_error": "In our tests on 61 crystals, our DFT code and VASP agreed within 0.05 eV on a centre and 1 point on a share nine times in ten, but another choice of orbitals often changes a share by 10 to 60% of itself, and typically moves a centre by 0.1 eV, or by 0.3 for an early metal's d and 0.7 for a metal's p."}, "notes": ["Our DFT code projects the states on free atoms' orbitals, made orthogonal by Löwdin's method, and our own script averages over energy, so counts and shares are approximate.", "A shell's centre is the mean energy of the middle 80% of its filled states, over all its element's atoms, and its marks are the means around their 10% and 90% points. Its count includes its share of the bonds, so a formally empty shell has one too.", "Energies are from the Fermi level, and states are counted down to −12 eV, or −17 for V 3d. A shell may have gaps between its marks, so its centre is a mean and needn't be a level. Weight in a distant band can pull a mark far out, and the centre too.", "Densities of states are of both spins, and are converged to about 5%, except beside narrow peaks and in dips. Those at the Fermi level are averaged over about 0.1 eV, so beside a steep edge they take in its tail.", "The rest of the states lies in shells that aren't named, such as most elements' outer s, or in no orbital, as between the atoms. Most metals' empty p shells aren't projected on, so their neighbours' counts and shares take in part of that weight.", "The remaining notes are on the crystal's structure and ground state.", "r²SCAN can give a metal moments that are too large, or that the real one lacks, and can choose the wrong order."], "caution": "The crystal's structure or ground state is in some doubt; see the notes after the results.", "values": {"filled_shells": {"V 3d": {"electrons_per_atom": 3.9, "centre_eV": -1.97, "lower_mark_eV": -4.7, "upper_mark_eV": -0.3}, "Ni 3d": {"electrons_per_atom": 8.8, "centre_eV": -1.9, "lower_mark_eV": -3.7, "upper_mark_eV": -0.7}, "Pd 4d": {"electrons_per_atom": 9.2, "centre_eV": -3.85, "lower_mark_eV": -5.4, "upper_mark_eV": -1.6}}, "states_at_the_fermi_level_per_eV_per_atom": 0.7, "mean_states_per_eV_per_atom_in_ranges_from_the_fermi_level": {"−1.5 to 0 eV": 1.44, "−0.3 to 0 eV": 0.85, "0 to 0.3 eV": 0.69, "0 to 1.5 eV": 0.93}, "shares_at_the_fermi_level_percent": {"V 3d": 49, "Ni 3d": 27, "Pd 4d": 11, "the rest": 13}, "states_at_the_fermi_level_per_eV_per_atom_of_its_element": {"V 3d": 1.04, "Ni 3d": 0.57, "Pd 4d": 0.22}}, "structure": {"cell": {"a": 2.677, "b": 3.579, "c": 8.016}, "sites": [["V", "1a", 0, 0, 0], ["V", "1h", 0.5, 0.5, 0.5], ["Ni", "2q", 0, 0, 0.3472], ["Pd", "2t", 0.5, 0.5, 0.1747]], "relaxed_in": "r²SCAN", "starting_structure": "a calculated one from the Open Quantum Materials Database"}, "ground_state": {"method": "r²SCAN", "program": "our DFT code", "energy_above_hull_meV_per_atom": 49, "magnetic_order": "antiferromagnetic"}, "notes_on_the_results": {"notes": ["Within 1.5 eV of the Fermi level the density of states, per eV and atom and averaged over about 0.1 eV, is highest (2.24) at the lower end of that range. Within 1.5 eV of the Fermi level it is lowest (0.62) at +0.35 eV.", "The remaining notes are on the crystal's structure and ground state.", "In its magnetic order, a distortion shifts atoms by up to 0.01 Å, which is averaged out in the structure that is given."]}, "run_times": {"this_property": ["Our DFT code, r²SCAN single point with density of states (24 atoms, 9×9×9 k-mesh, 16×16×16 k-mesh for the density of states, spin-polarised): 1.8 h on 16 vCPUs (Intel Xeon)."]}}